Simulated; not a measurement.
{"formula": "NbFe6Al5", "space_group": "Immm", "property": "surface energy and work function", "of": {"face": "(0 1 1)", "termination": "half a plane of Al, with Fe at 0.36 Å, Al at 0.90 Å, Fe at 1.23 Å and Al at 1.77 Å beneath it as cut"}, "method": {"name": "r²SCAN on a slab", "program": "dft", "known_error": "In our r²SCAN tests on four faces of Fe and Ni, work functions were 0.25 to 1.0 eV too low, and Fe's mean surface energy matched measurement; other magnets' are untested."}, "notes": ["The slab was started in the crystal's magnetic order, and no other was tried at the face.", "The surface stress is rough: in our test on one face of a metal, it went from 0.8 to 1.9 N/m with the mesh and the thickness.", "The moments are sizes, for each element's outermost atoms, however deep those lie. Each is within a sphere whose radius is about 0.4 of its atom's shortest bond, so a change in that bond at the face changes the value by that alone.", "The cut leaves half of one plane on each side, and a face that ends in a whole plane can have very different values.", "The cut breaks 40.8 Fe–Al (2.51 to 2.55 Å), 17.0 Fe–Fe (2.69 to 2.97 Å), 6.8 Al–Al (2.87 Å) and 3.4 Nb–Al (2.87 Å) bonds per nm², for the two new faces together.", "The slab is bare and stoichiometric. A learned potential (PET-OMat) chose its cut and starting positions, from which r²SCAN relaxed it. A reconstruction may have been missed, and no other thickness was tried.", "The remaining notes are on the crystal's structure and ground state.", "r²SCAN puts the magnetic metals Cr, Fe and Co too low in energy beside many of their compounds, so one that has been made can seem unstable, most of all where that element is among its competing phases.", "r²SCAN can give a metal moments that are too large, or that the real one lacks, and can choose the wrong order."], "caution": "Some of these results are doubtful; see the notes after them.", "structure": {"cell": {"a": 4.233, "b": 5.739, "c": 12.652}, "sites": [["Nb", "2a", 0, 0, 0], ["Fe", "4h", 0, 0.2344, 0.5], ["Fe", "8l", 0, 0.2634, 0.1677], ["Al", "2d", 0.5, 0, 0.5], ["Al", "4i", 0, 0, 0.3287], ["Al", "4j", 0.5, 0, 0.162]], "relaxed_in": "r²SCAN", "starting_structure": "a calculated one from the Alexandria database", "slab": {"atoms": 48, "thickness_A": 10.5, "surface_cell": {"a": 4.23, "b": 13.89, "gamma": 90.0}}}, "values": {"surface_energy_J_per_m2": 2.14, "work_function_eV": 3.98, "tensile_surface_stress_averaged_over_directions_N_per_m": 0.9, "outer_atoms_move_out_from_slab_middle_A": {"Al": -0.09}, "moment_within_spheres_of_topmost_atoms_μB": {"Fe": {"least": 2.64, "greatest": 3.04}}, "their_moment_within_spheres_in_the_crystal_μB": {"Fe": 2.1}}, "ground_state": {"method": "r²SCAN", "program": "dft", "energy_above_hull_meV_per_atom": 116, "magnetic_order": "antiferromagnetic"}, "notes_on_the_results": {"notes": ["Relaxing forms new Fe–Fe bonds of 2.31 Å in place of severed ones.", "It moves Fe atoms by up to 2.9 Å, so the values are of a face that has rearranged, and may no longer end as it was cut.", "Another cut of this face gives 2.26 J/m², as the mean of its two sides."]}, "run_times": {"this_property": ["The learned potential PET-OMat, first guess at the structure, which DFT may not use (24 atoms): 10 s on 4 vCPUs (AMD EPYC).", "The learned potential PET-OMat, screening and relaxations of candidate slabs, 4 runs: from 32 s (at most 96 atoms, 1 face) to 4.0 min (at most 96 atoms, 9 faces) on 16 vCPUs, summing to 9.0 min.", "r²SCAN relaxation in a fixed cell, 4 runs (spin-polarised, cell with vacuum): from 48 s (24 atoms, 63 k-points, 6 steps) to 4.8 min (72 atoms, 21 k-points, 9 steps) on 16 vCPUs (AMD EPYC), summing to 11 min.", "r²SCAN single point, 7 runs (spin-polarised): from 44 s (24 atoms, 800 k-points) to 3.7 min (72 atoms, 50 k-points, cell with vacuum) on 16 vCPUs, summing to 12 min.", "Together these used 8.7 vCPU-hours.", "These runs were for 4 cuts of its faces together."]}}